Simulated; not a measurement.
{"formula": "MnFe2Sb2(PO4)6", "space_group": "R-3", "property": "electric field gradients and quadrupole couplings", "method": {"name": "r²SCAN+U (U = 1.7 eV on Mn and 2.5 eV on Fe)", "program": "dft", "known_error": "In our tests on 74 crystals, none a known magnet or with a U, 83 quadrupole couplings lay typically 10% from the measured ones, but small ones can be far off, and in four salts with nearly degenerate d orbitals Fe's Mössbauer splittings were mostly 1.6 to 3 times too large."}, "notes": ["The gradients are for atoms at rest. Vzz is the tensor's principal value of largest size. A coupling is the size of eQVzz/h, for the isotope's tabulated quadrupole moment Q (Stone, IAEA, INDC(NDS)-0833, 2021). A site's number counts its element's sites in the structure's order.", "Spin–orbit coupling is left out, which can move the gradients at and beside Sb. In our tests it moved some heavy elements' by next to nothing, and Bi's in Bi₂Se₃ by over half.", "The gradients are those of the magnetic state, whose order, uneven filling of the orbitals or slight distortion can give a site a gradient or an asymmetry that the structure's symmetry forbids. Where it makes a site's atoms differ, the largest is given. An NQR line leaves out the hyperfine field of that order, which would split it.", "The remaining notes are on the crystal's structure and ground state.", "In our tests on oxides, the gap in r²SCAN with a U missed measured ones by 0.5 eV on average, and was about as often too wide as too narrow.", "r²SCAN+U can choose the wrong magnetic order, or give one to a crystal that really has none."], "values": {"sites": {"Mn": {"Vzz_1e21_V_per_m2": -4.78, "asymmetry": 0.0, "isotope": "55Mn", "quadrupole_coupling_size_MHz": 38.1, "highest_NQR_line_MHz": 11.4}, "Fe": {"Vzz_1e21_V_per_m2": -0.27, "asymmetry": 0.0}, "Sb": {"Vzz_1e21_V_per_m2": 1.74, "asymmetry": 0.0, "Vzz_axis": "along c", "isotope": "121Sb", "quadrupole_coupling_size_MHz": 22.8, "highest_NQR_line_MHz": 6.85}, "P": {"Vzz_1e21_V_per_m2": -3.31, "asymmetry": 0.56}, "O1": {"Vzz_1e21_V_per_m2": 10.4, "asymmetry": 0.17, "isotope": "17O", "quadrupole_coupling_size_MHz": 6.46, "highest_NQR_line_MHz": 1.93}, "O2": {"Vzz_1e21_V_per_m2": 8.97, "asymmetry": 0.67, "isotope": "17O", "quadrupole_coupling_size_MHz": 5.55, "highest_NQR_line_MHz": 1.55}, "O3": {"Vzz_1e21_V_per_m2": 12.7, "asymmetry": 0.35, "isotope": "17O", "quadrupole_coupling_size_MHz": 7.85, "highest_NQR_line_MHz": 2.3}, "O4": {"Vzz_1e21_V_per_m2": 13.5, "asymmetry": 0.27, "isotope": "17O", "quadrupole_coupling_size_MHz": 8.33, "highest_NQR_line_MHz": 2.46}}}, "structure": {"cell": {"a": 8.367, "c": 21.799}, "sites": [["Mn", "3a", 0, 0, 0], ["Fe", "6c", 0, 0, 0.1461], ["Sb", "6c", 0, 0, 0.3545], ["P", "18f", 0.0067, 0.2943, 0.7492], ["O", "18f", 0.0016, 0.2002, 0.8084], ["O", "18f", 0.026, 0.191, 0.0804], ["O", "18f", 0.0744, 0.2206, 0.6953], ["O", "18f", 0.0799, 0.2194, 0.405]], "relaxed_in": "r²SCAN+U (U = 1.7 eV on Mn and 2.5 eV on Fe)", "starting_structure": "a calculated one from the Materials Project"}, "ground_state": {"method": "r²SCAN+U", "program": "dft", "energy_above_hull_meV_per_atom": 0, "magnetic_order": "ferrimagnetic"}, "notes_on_the_results": {"notes": ["By Löwdin's projections, Sb's p orbital along the axis of Vzz holds 0.55 electrons, and the two across it 0.55 each on average. These counts move charge from anions to cations, so they compare only between sites with like neighbours, and to about 0.03 electron. In our tests an imbalance of under 0.2 electron followed the gradient poorly."]}, "run_times": {"this_property": ["r²SCAN+U single point with electric field gradients (35 atoms, 98 k-points, spin-polarised): 40 s on 16 vCPUs (AMD EPYC).", "r²SCAN+U single point (35 atoms, 98 k-points, spin-polarised): 42 s on 16 vCPUs (AMD EPYC).", "Together these used 22 vCPU-minutes."]}}